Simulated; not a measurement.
{"formula": "K3Ce3MgSe8", "space_group": "R-3m", "property": "band gap", "method": {"name": "HSE06, without phonons or spin–orbit coupling", "program": "dft", "known_error": "We have no test on such magnets, and in our tests on 44 magnetic insulators of 3d metals HSE06 missed the measured gap by 0.7 eV on average."}, "notes": ["Coordinates of k are in the reciprocal axes of the conventional cell.", "The remaining notes are on the crystal's structure and ground state.", "r²SCAN leaves the 4f electron of trivalent Ce at the Fermi level, which can make an insulator a metal. A partly filled 4f shell has several states in r²SCAN, and a calculation can end in one that is up to 0.1 eV per atom above the lowest.", "r²SCAN+rVV10 can give a metal moments that are too large, or that the real one lacks, and can choose the wrong order."], "caution": "Some of these results are doubtful; see the notes after them.", "structure": {"cell": {"a": 8.382, "c": 22.835}, "sites": [["K", "9d", 0.5, 0, 0.5], ["Ce", "9e", 0.5, 0, 0], ["Mg", "3a", 0, 0, 0], ["Se", "6c", 0, 0, 0.2624], ["Se", "18h", 0.164, 0.836, 0.0666]], "relaxed_in": "r²SCAN+rVV10", "starting_structure": "a calculated one from the Alexandria database"}, "values": {"band_gap_eV": 1.37, "gap_type": "direct", "valence_top_at": "zone-boundary point k = (0, 0, 1.5)", "conduction_bottom_at": "zone-boundary point k = (0, 0, 1.5)", "least_direct_gap_eV": 1.37, "sizes_of_the_largest_moments_within_atomic_spheres_μB": {"Ce": 0.98}}, "ground_state": {"method": "r²SCAN+rVV10", "program": "dft", "energy_above_hull_meV_per_atom": 67, "band_gap_eV": 0.0, "magnetic_order": "ferromagnetic", "kind_of_order_is_decided_in_this_method": false}, "notes_on_the_results": {"notes": ["Both edges belong to the majority spin.", "The valence bands are as high at the zone-boundary point k = (0.5, 0, 0.5), to within 0.01 eV.", "HSE06's state is the lower of two that were found with the d or f orbitals filled differently, by 15 meV per atom.", "The structure was relaxed as a metal's, since r²SCAN+rVV10 leaves it no gap.", "The remaining notes are on the crystal's structure and ground state.", "The magnetic order is undecided, since the lowest states are too close to rank with confidence.", "The ground state's Fermi level lies less than 0.1 eV above a gap of about 0.7 eV, with 1 electron between them for every 15 atoms, and less than 0.1 eV below a gap of about 0.4 eV, with 2 holes between them for every 15 atoms."]}, "run_times": {"this_property": ["HSE06 single point with band energies, 3 runs (15 atoms, 50 k-points, spin-polarised): from 14 min to 2.6 h (both of those: bands at 3 k-points) on 32 vCPUs (Intel Xeon), summing to 5.3 h.", "PBEsol+U single point, 2 runs (15 atoms, 9 k-points, spin-polarised): 42 to 61 s each on 4 vCPUs (Intel Xeon).", "PBEsol+U search for the lowest filling of the orbitals (15 atoms, 9 k-points, spin-polarised, light settings): 3.4 min on 4 vCPUs (Intel Xeon).", "Together these used 169 vCPU-hours."]}}